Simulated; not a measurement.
{"formula": "SrBi3Fe3TiO12", "space_group": "R3", "property": "refractive index and optical absorption", "method": {"name": "r²SCAN+U by independent particles, moved to HSE06's gap, without excitons, local fields, phonons or spin–orbit coupling", "program": "dft", "known_error": "We have no test on magnets, and in our tests on 54 other crystals with direct gaps over 1.2 eV, it missed the refractive index measured below the gap by 3% on average."}, "notes": ["In a magnet one shift for all transitions is crude, and those within an ion's own shell, which colour many such crystals, are missing. If p, d or f levels of Bi form a band edge, spin–orbit coupling mixes them, which can brighten a weak or forbidden transition, though not one that parity forbids.", "Spin–orbit coupling, which is left out, narrows the band gap by an estimated 0.06 eV, and may move the onsets by as much.", "The onsets share the error of HSE06's gap. In our tests on 44 magnetic insulators of 3d metals, HSE06 missed the measured gap, mostly an edge of absorption, by 0.7 eV on average, and was usually too wide.", "The remaining notes are on the crystal's structure and ground state.", "In our tests on oxides, the gap in r²SCAN with a U missed measured ones by 0.5 eV on average, and was about as often too wide as too narrow.", "r²SCAN+U can choose the wrong magnetic order, or give one to a crystal that really has none."], "structure": {"cell": {"a": 5.583, "c": 27.643}, "sites": [["Sr", "3a", 0, 0, -0.0003], ["Bi", "3a", 0, 0, 0.2378], ["Bi", "3a", 0, 0, 0.4873], ["Bi", "3a", 0, 0, 0.7373], ["Fe", "3a", 0, 0, 0.1281], ["Fe", "3a", 0, 0, 0.3762], ["Fe", "3a", 0, 0, 0.8796], ["Ti", "3a", 0, 0, 0.6237], ["O", "9b", 0, 0.5632, 0.2592], ["O", "9b", 0.1088, 0.3507, 0.8448], ["O", "9b", 0.1145, 0.7676, 0.0932], ["O", "9b", 0.1272, 0.3556, 0.3441]], "relaxed_in": "r²SCAN+U (U = 2.5 eV on Fe and 1.4 eV on Ti)", "starting_structure": "a calculated one from the Materials Project"}, "values": {"refractive_index_at_long_wavelengths": 2.38, "electronic_permittivity": 5.64, "refractive_index_at_589_nm": 2.49, "refractive_index_at_589_nm_by_polarisation": {"across c": 2.52, "along c": 2.42}, "birefringence_at_long_wavelengths": 0.084, "birefringence_at_589_nm": 0.106, "abbe_number": 16, "onset_of_direct_absorption_at_1_per_μm_eV": 3.58, "onset_above_band_gap_eV": 0.08, "onset_of_direct_absorption_at_10_per_μm_eV": 3.77, "direct_absorption_at_589_nm_per_μm": 0, "efficiency_of_an_ideal_solar_cell_0.5_μm_thick_by_direct_absorption_percent": 0.9}, "ground_state": {"method": "r²SCAN+U", "program": "dft", "energy_above_hull_meV_per_atom": 17, "magnetic_order": "antiferromagnetic"}, "notes_on_the_results": {"notes": ["Every transition is moved up by 0.90 eV, which makes the least direct gap 3.56 eV, as in HSE06. The band gap in HSE06 is 3.51 eV, and without phonons nothing is absorbed between the two.", "The transition across r²SCAN+U's least direct gap is weak: its Kane energy 2|p|²/m is 0.03 eV, as a mean over polarisations (0.05 across c and 0.00 along c). The first transition at that point whose mean Kane energy is 1 eV or more lies 1.58 eV higher.", "The polarisations' onsets lie close together: their spread, from where one reaches 1 per μm to where all do, is 0.04 eV.", "Up to 11 eV, the mean ε₂, smoothed, has peaks of 3.2 at 4.0 eV, 7.3 at 5.1 eV, 7.8 at 6.2 eV and 7.6 at 7.6 eV."]}, "run_times": {"this_property": ["HSE06 single point with band energies (40 atoms, 16 k-points, bands at 4 k-points, spin-polarised): 2.5 min on 32 vCPUs (AMD EPYC).", "r²SCAN+U single point with independent-particle optics, 2 runs (40 atoms, 98 k-points, spin-polarised): 2.5 min (1 k-point for the optics, 110 empty bands) and 90 min (161 empty bands) on 16 vCPUs (AMD EPYC).", "Together these used 26 vCPU-hours."]}}